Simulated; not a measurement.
{"formula": "Cm2Sn2O7", "space_group": "Fd-3m", "property": "relaxed structure and formation energy", "method": {"name": "r²SCAN", "program": "dft", "known_error": "On compounds of Pa to Cm in our tests, with or without rVV10, it missed over 50 measured formation enthalpies by 0.07 to 0.08 eV per atom and 147 volumes by 2.2% on average."}, "notes": ["DFT took every step of the relaxation. No distortion of lower symmetry was looked for, except any that an order of spins or orbitals brings, so the crystal may be unstable against one.", "The values with spin–orbit coupling rest on a further run, with no atom moved and the spins started along c. All the others leave it out. With Pa to Cm we haven't tested the coupling's effect on the formation energy against measurement, and it can differ much between functionals and between programs.", "The hull is built from a list of measured and predicted phases of these elements, in the same method. Most of those were relaxed by a learned potential and then loosely by DFT, which in a few left the potential's cell as it was.", "In our tests the cohesive energies of Th to Cm missed by up to 1 eV per atom.", "The density takes Cm's mass number as 247.", "A label such as O1 counts that element's sites, in the structure's order.", "Our list of phases has no other structure of this formula, so none was compared.", "Nearly all the compounds of Cm from which the hull is built are copies of like elements' compounds, so a missing competing phase is likelier than usual.", "Curium has no stable isotope, so this crystal is radioactive.", "The gap in r²SCAN is typically 20 to 30% too narrow, by our tests.", "With spin–orbit coupling a gap in r²SCAN is usually too narrow, so it needn't be nearer the real one than the gap without.", "r²SCAN can choose the wrong magnetic order, or give one to a crystal that really has none."], "structure": {"origin_choice": 2, "cell": {"a": 10.583}, "sites": [["Cm", "16c", 0, 0, 0], ["Sn", "16d", 0.5, 0.5, 0.5], ["O", "8a", 0.125, 0.125, 0.125], ["O", "48f", 0.4169, 0.125, 0.125]], "relaxed_in": "r²SCAN", "before_relaxation": {"source": "a guess, made by putting other elements into another crystal's structure, with its cell estimated from like compounds, by learned potentials and a fit to DFT's volumes", "space_group": "Fd-3m", "origin_choice": 2, "cell": {"a": 10.584}, "sites": [["Cm", "16c", 0, 0, 0], ["Sn", "16d", 0.5, 0.5, 0.5], ["O", "8a", 0.125, 0.125, 0.125], ["O", "48f", 0.4156, 0.125, 0.125]]}}, "values": {"formation_energy_eV_per_atom": -2.706, "energy_above_hull_meV_per_atom": 0, "cohesive_energy_eV_per_atom": 5.79, "band_gap_eV": 2.3, "gap_is_direct": false, "least_direct_gap_eV": 2.45, "density_g_per_cm3": 9.46, "volume_Å3_per_atom": 13.47, "magnetic_order": "antiferromagnetic", "kind_of_order_is_decided_in_this_method": true, "net_moment_μB_per_formula_unit": 0.0, "formation_energy_with_spin_orbit_eV_per_atom": -2.687, "band_gap_with_spin_orbit_eV": 1.93, "dimensions_of_bonding": 3, "is_polar": false, "nearest_neighbours_Å": {"Sn–O": 2.07, "Cm–O": 2.29}, "neighbours": {"Cm": "8 O (2 at 2.29 and 6 at 2.57 Å, the nearest two 180° apart)", "Sn": "6 O at 2.07 Å [SnO₆ octahedron, angles 82 to 98°]", "O1": "4 Cm at 2.29 Å", "O2": "2 Sn at 2.07 Å (130° apart) and 2 Cm at 2.57 Å"}, "shortest_distances_of_other_pairs_Å": {"Cm–Cm": 3.74, "Cm–Sn": 3.74, "Sn–Sn": 3.74}, "lowest_mixture_of_other_formulas": [{"formula": "SnO2", "space_group": "P4_2/mnm", "share_of_atoms": 0.545, "formation_energy_eV_per_atom": -1.869, "structure_is_from": "the Materials Project"}, {"formula": "Cm2O3", "space_group": "Ia-3", "share_of_atoms": 0.455, "formation_energy_eV_per_atom": -3.499, "structure_is_by_analogy": true}], "energy_above_that_mixture_meV_per_atom": -96}, "notes_on_the_results": {"notes": ["Through its 8 O, Cm shares edges with 6 Cm and 6 Sn. Through its 6 O, Sn shares edges with 6 Cm, and corners with 6 Sn (Sn–O–Sn 130°).", "The formation energy is relative to antiferromagnetic distorted double hcp Cm, grey Sn and O₂ molecules.", "The relaxed crystal is itself among the listed phases, one built by analogy with a form of Nd₂Sn₂O₇.", "The band gap is indirect, from a point near k = (0.59, 0.59, 0) to Γ. The least direct gap lies at Γ. Here k is in the reciprocal axes of the conventional cell."]}, "run_times": {"relaxation_and_ground_state": ["r²SCAN single point, 6 runs (22 atoms, spin-polarised): from 27 s (3×3×3 k-mesh, light settings) to 73 s (5×5×5 k-mesh) on 4 vCPUs (Intel Xeon), summing to 3.9 min.", "r²SCAN single point, 3 runs (spin-polarised): from 22 s to 50 s (both of those: 44 atoms, 32 k-points, light settings) on 16 vCPUs, summing to 1.9 min.", "r²SCAN relaxation (22 atoms, 3×3×3 k-mesh, spin-polarised, 4 steps): 88 s on 4 vCPUs (Intel Xeon).", "r²SCAN single point with band energies, 4 runs (22 atoms, spin-polarised): from 13 s (3×3×3 k-mesh, bands at 12 k-points) to 59 s (5×5×5 k-mesh, bands at 53 k-points) on 16 vCPUs, summing to 2.7 min.", "r²SCAN+SOC single point with band energies, 2 runs (22 atoms, 3×3×3 k-mesh): 3.2 min (bands at 12 k-points) and 20 min (with a search for the band edges over many further k-points) on 16 vCPUs (Intel Xeon).", "Together these used 7.8 vCPU-hours."]}}